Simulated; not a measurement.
{"formula": "ZrBe2", "space_group": "P6/mmm", "property": "dilute substitutional solute", "of": {"solute": "V"}, "method": {"name": "r²SCAN supercell, relaxed in a fixed cell and corrected for its strain", "program": "dft", "known_error": "In pure non-magnetic metals, plain r²SCAN missed 22 measured heats of solution by 0.13 eV on average and up to 0.5, 32 changes of volume by 0.6 Å³ and up to 3.8, with transition metals' the worst, and 18 bindings with a vacancy by 0.07 eV and up to 0.2, and all three heats at saturation were 0.3 to 0.7 eV too high; no compound was checked."}, "notes": ["One atom of V took the place of one of Zr or Be in a supercell of 48 atoms that repeats every 9.3 Å, and the atoms were relaxed in the fixed cell. Each of two unlike sites was calculated."], "caution": "Some of these results are doubtful; see the notes after them.", "values": {"replaces": "Zr", "heat_of_solution_from_its_element_eV": 0.93, "chemical_potential_of_the_replaced_atom_for_that_heat_from_its_element_eV": 0.0, "heat_of_solution_at_saturation_eV": 1.04, "change_of_volume_Å3_per_solute_atom": -11.1, "solute_moment_μB": 1.0}, "structure": {"cell": {"a": 3.816, "c": 3.247}, "sites": [["Zr", "1a", 0, 0, 0], ["Be", "2d", "1/3", "2/3", 0.5]], "relaxed_in": "r²SCAN", "starting_structure": "a calculated one from the Materials Project"}, "ground_state": {"method": "r²SCAN", "program": "dft", "energy_above_hull_meV_per_atom": 23, "magnetic_order": "none"}, "notes_on_the_results": {"notes": ["Another defect let the crystal relax to a form that is 5 meV per atom lower, so the crystal may be unstable, though in a metal so small a gain may come from the sampling of k-points.", "Its heat of solution on Zr is 0.93 eV, counted from bcc V (space group Im-3m). By these energies the host lies above a mixture of other phases, and so can't grow in equilibrium. The conditions that those would set stand in for its growth, with a chemical potential, counted from the element at 0 K, of 0.00 eV for Zr. The heat would be 1.01 eV on Be. At saturation the heat on Zr is 1.04 eV, with chemical potentials, counted from the elements at 0 K, of −0.11 eV for V and 0.00 eV for Zr, in equilibrium with elemental Zr, solid ZrBe₅ from the Materials Project and solid VBe₂ from the Materials Project. The higher the heat at saturation, the less dissolves. The host lies 23 meV per atom above its competing phases of other formulas, and is taken as level with them for the chemical potentials, which is a convention: setting them by the host and some of those phases could move a heat by many times that much.", "With the V on Zr, relaxing moves the nearest atoms: 12 Be by 0.14 Å inwards; 2 Zr by 0.06 Å inwards. The V stays on the site, and as nearest neighbours has 12 Be at 2.60 Å and 2 Zr at 3.18 Å. By the cell's stress and the host's bulk modulus, each atom of V would shrink the crystal by 11.1 Å³, or 81% of a mean atom's volume. For the fixed cell's strain, 0.05 eV has been taken off its energy there. For a large misfit, larger cells changed the heats by up to 0.2 eV in our three tests, and may change them by more. The V has a moment of 0.96 μB. A real solute's may fluctuate or be screened, which this calculation can't show, and its size and heat depend on it. The cell has a net moment of 0.41 μB, along the solute's.", "On Be the V would change the volume by +6.3 Å³, has a moment of 1.21 μB, and has 3 Be at 2.32 Å and 6 Zr at 2.74 Å.", "No site between the atoms was calculated. Each cell was relaxed again after the V had been pushed 0.3 Å off its place, so that no symmetry could hold it. That gained no more than 0.02 eV. A lower form may still have been missed. Zero-point motion and the entropy of vibrations are left out.", "The remaining notes are on the crystal's structure and ground state.", "Learned potentials relaxed some other structures of this formula and put them higher, and DFT didn't calculate them, so one may still be lower."]}, "run_times": {"this_property": ["Choice of a supercell: 2 s on 16 vCPUs (AMD EPYC).", "r²SCAN single point, 7 runs: from 12 s (3 atoms, 3,920 k-points) to 2.6 min (48 atoms, 245 k-points, spin-polarised) on 16 vCPUs (Intel Xeon), summing to 6.2 min.", "r²SCAN relaxation in a fixed cell, 8 runs (48 atoms, 3×3×3 k-mesh): from 16 s (6 steps) to 96 s (spin-polarised, 5 steps) on 16 vCPUs (Intel Xeon), summing to 6.1 min.", "Together these used 3.3 vCPU-hours.", "Its runs, timed or not, include those on the perfect crystal, but not any shared ones behind its elements' energies and its competing phases."]}}